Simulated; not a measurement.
{"formula": "C2H8Hg3NSb3Se8", "space_group": "Aem2", "property": "band gap", "method": {"name": "HSE06, without phonons or spin–orbit coupling, but for the values that name the coupling", "program": "dft", "known_error": "In our tests on 150 semiconductors to which it gave 1 to 4 eV, HSE06 missed the measured gap by 0.3 eV on average, and was up to about 1 eV too narrow in ionic ones."}, "notes": ["HSE06's band edges were sought on its k-mesh, at points where the ground state's bands lie at or near their edges, and where its own levels pointed to a narrower gap. So a place that symmetry doesn't fix is usually taken from those bands, and is only rough.", "The change that spin–orbit coupling makes to the gap is from HSE06 made self-consistent with it.", "In our tests on 16 gaps under 4 eV, HSE06 with the coupling was 0.2 eV narrower than measured on average, and it can be 1 eV narrower in an ionic crystal.", "Coordinates of k are in the reciprocal axes of the conventional cell."], "structure": {"cell": {"a": 11.436, "b": 15.509, "c": 11.39}, "sites": [["N", "4c", 0.3723, 0.25, 0.0087], ["H", "4c", 0.2315, 0.25, 0.1284], ["H", "4c", 0.473, 0.25, 0.4097], ["H", "8d", 0.342, 0.1974, 0.9618], ["H", "8d", 0.3586, 0.1923, 0.1748], ["H", "8d", 0.4659, 0.1921, 0.5454], ["Hg", "4a", 0, 0, 0.3769], ["Hg", "8d", 0.1805, 0.1235, 0.6267], ["Sb", "4c", 0.0161, 0.25, 0.881], ["Sb", "8d", 0.3353, 0.0191, 0.3525], ["C", "4c", 0.3267, 0.25, 0.1306], ["C", "4c", 0.498, 0.25, 0.5019], ["Se", "4b", 0.5, 0, 0.0066], ["Se", "4c", 0.1953, 0.25, 0.4623], ["Se", "8d", 0.0317, 0.1324, 0.2278], ["Se", "8d", 0.1852, 0.0305, 0.011], ["Se", "8d", 0.3649, 0.1298, 0.7626]], "relaxed_in": "r²SCAN+rVV10", "starting_structure": "a calculated one from the Materials Cloud three-dimensional crystals database, as copied in the data set Massive Atomic Diversity"}, "values": {"band_gap_eV": 2.47, "gap_type": "direct", "valence_top_at": "near k = (0.5, 0.49, 0)", "conduction_bottom_at": "near k = (0.5, 0.49, 0)", "least_direct_gap_eV": 2.47, "band_gap_with_spin_orbit_eV": 2.39, "least_direct_gap_with_spin_orbit_eV": 2.39}, "ground_state": {"method": "r²SCAN+rVV10", "program": "dft", "energy_above_hull_meV_per_atom": 26, "band_gap_eV": 1.97, "band_gap_with_spin_orbit_eV": 1.9, "magnetic_order": "none"}, "run_times": {"this_property": ["HSE06 single point with band energies, 2 runs (50 atoms, 4 k-points): 37 s (bands at 1 k-point) and 90 s (bands at 6 k-points) on 32 vCPUs (Intel Xeon).", "HSE06+SOC single point with band energies (50 atoms, 4 k-points, bands at 1 k-point): 3.9 min on 32 vCPUs (Intel Xeon).", "Together these used 3.2 vCPU-hours."]}}